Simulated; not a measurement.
{"formula": "Ba3BiZr2O9", "space_group": "P-3m1", "property": "magnetic ground state among collinear orders", "method": {"name": "r²SCAN", "program": "dft", "known_error": "On oxides and halides that come out as metals without a U in our tests, it told rightly whether a magnet has a net moment or is an antiferromagnet in 25 of 44, and gave moments to 32 of 38 that have no magnetic order. Its competing phases and elements may have used any of our builds. Put on one zero, their energies agreed within 0.13 meV per atom in nine of ten, but about one magnetic run in fifty ended in another state."}, "notes": ["The moments are spins alone, and a site's is that within a sphere whose radius is about 0.4 of its atom's shortest bond.", "A label such as O2 counts that element's sites, in the structure's order.", "The values with spin–orbit coupling rest on a further run, with no atom moved and the spins started along c. All the others leave it out.", "The polarisation is averaged over about 0.1 eV.", "Without a U, r²SCAN can turn an insulating oxide or halide with moments into a metal.", "r²SCAN can give a metal moments that are too large, or that the real one lacks, and can choose the wrong order."], "caution": "Some of these results are doubtful; see the notes after them.", "structure": {"cell": {"a": 6.028, "c": 7.392}, "sites": [["Ba", "1a", 0, 0, 0], ["Ba", "2d", "1/3", "2/3", 0.3347], ["Bi", "1b", 0, 0, 0.5], ["Zr", "2d", "1/3", "2/3", 0.8399], ["O", "3e", 0.5, 0, 0], ["O", "6i", 0.1718, 0.8282, 0.6746]], "relaxed_in": "r²SCAN", "starting_structure": "a calculated one from the Alexandria database"}, "values": {"magnetic_order": "ferromagnetic", "kind_of_order_is_decided_in_this_method": false, "net_moment_μB_per_formula_unit": 0.99, "magnetisation_T": 0.05, "site_moments_μB": {"Bi": 0.14, "O2": 0.12}, "spin_polarisation_at_fermi_level_percent": 10, "with_spin_orbit": {"net_spin_moment_μB_per_formula_unit": 1.0}, "without_it_on_the_same_k_points": {"net_spin_moment_μB_per_formula_unit": 0.99}, "list_of_orders": [{"order": "parallel spins", "energy_meV_per_magnetic_atom": 0}, {"order": "no moments", "energy_meV_per_magnetic_atom": 9.8}]}, "ground_state": {"method": "r²SCAN", "program": "dft", "energy_above_hull_meV_per_atom": 50}, "notes_on_the_results": {"notes": ["By their coarse meshes of k-points, the list's energies can be several meV off.", "The magnetic order is undecided, since a rougher run with opposed spins, which are slight within the atomic spheres, ended near or below parallel spins and wasn't followed up. The values are for the lowest of the other states.", "No state is clearly lower than this one, of those found from seven collinear starts. The list's distances and energies, per magnetic atom, are from rougher runs with fewer k-points, on the structure relaxed from parallel spins. With the two compared states relaxed and with the full k-points, the best other state lies 8.8 meV per magnetic atom higher. One rougher run, whose opposed spins are slight within the atomic spheres, ended 1.5 meV per magnetic atom below parallel spins, and isn't counted among the other states. So parallel spins may lead by less or not at all. The atoms that count as magnetic here are all of the Bi and 2/3 of the O.", "The majority spin has a gap of 2.74 eV, with the Fermi level within 0.05 eV of its lower edge.", "By the formula's charges, its Bi has a partly filled s shell, so in the real crystal those ions may split into two valences, and have no moments. In our tests the lowest forms of BaBiO₃, SrBiO₃ and BiO₂ had two Bi sites and no moments."]}}